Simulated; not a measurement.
{"formula": "GdAl3", "space_group": "R-3m", "property": "plasma frequency and Fermi velocity", "method": {"name": "r²SCAN", "program": "The DFT code and BoltzTraP2 26.3.1", "known_error": "In our tests on 28 metals, its plasma frequencies missed the measured ones by 13% in the median and were mostly too high, most of all in the magnets Fe and FeSn, at 1.7 and 2.6 times the measured."}, "notes": ["BoltzTraP2 interpolated the bands from 2664 irreducible k-points. The sums over the Fermi surface are at 300 K, without spin–orbit coupling. The plasma frequency is Drude's, unscreened. All electrons are taken to have one mean free path λ, which isn't calculated. Correlations that make electrons heavier are left out.", "These are the figures of the magnetic order that is given, and can change much with that order.", "The remaining notes are on the crystal's structure and ground state.", "r²SCAN can choose the wrong magnetic order in a metal."], "caution": "The crystal's structure or ground state is in some doubt; see the notes after the results.", "values": {"plasma_frequency_eV": 3.44, "rms_fermi_velocity_1e5_m_per_s": 5.25, "resistivity_times_mean_free_path_1e-16_ohm_m2": 23.2, "lowest_plasma_frequency_eV": 3.43, "highest_plasma_frequency_eV": 3.46, "resistivity_times_mean_free_path_along_best_axis_1e-16_ohm_m2": 23.1, "resistivity_times_mean_free_path_along_worst_axis_1e-16_ohm_m2": 23.3}, "structure": {"cell": {"a": 6.22, "c": 21.08}, "sites": [["Gd", "3a", 0, 0, 0], ["Gd", "6c", 0, 0, 0.2173], ["Al", "9e", 0.5, 0, 0], ["Al", "18h", 0.1451, 0.8549, 0.5566]], "relaxed_in": "r²SCAN", "starting_structure": "a calculated one from the Open Quantum Materials Database"}, "ground_state": {"method": "r²SCAN", "program": "dft", "energy_above_hull_meV_per_atom": 11, "magnetic_order": "antiferromagnetic"}, "notes_on_the_results": {"notes": ["The plasma frequency is 3.43 eV in the ab plane and 3.46 along c, with a root mean square of 3.44. On their own k-mesh, these sums have 0.32 states per eV and atom at the Fermi level.", "The resistivity times λ is 23.3 × 10⁻¹⁶ Ω m² in the ab plane and 23.1 along c, with a harmonic mean of 23.2.", "The remaining notes are on the crystal's structure and ground state.", "The crystal lies 11 meV per atom above another structure of this formula, one from the Materials Project in space group P6_3/mmc."]}, "run_times": {"this_property": ["r²SCAN single point with band energies, 17 runs (24 atoms, 200 k-points, spin-polarised): from 44 s (bands at 57 k-points) to 2.7 min (bands at 320 k-points) on 16 vCPUs (AMD EPYC), summing to 28 min.", "BoltzTraP2, band interpolation and Boltzmann transport, 5 runs (24 atoms): from 4 s (14 bands, 57 irreducible k-points) to 44 s (16 bands, 2,664 irreducible k-points) on 4 vCPUs (AMD EPYC), summing to 67 s.", "Together these used 7.6 vCPU-hours."]}}